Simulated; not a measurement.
{"fragment": "NH3", "formula": "H3N", "covered_by": "CO*, 14 in the cell, or 12.5 a nm²", "face": "Mo(110)", "about": "Part of a network of reactions for the thermal atomic layer deposition of Mo on itself. The slab was cut from the crystal at rev-vdW-DF2's lattice (a = 3.149 Å), and is 6.7 Å thick, with its lowest 50% of atoms held. In rev-vdW-DF2's tests of this slab with Cl, CO and an adatom, a finer k-mesh than the energies' moved an energy of adsorption by up to 0.03 eV (1.5%), a wider cell (where the site was the same) by 0.02 eV (0.8%), and more held layers by 0.02 eV (0.9%), where the percentages are of those energies' mean size. ", "method": "Plane-wave PAW DFT in our DFT code. rev-vdW-DF2 made the structures and vibrations, from starts that learned potentials proposed, and r²SCAN+rVV10, optB88-vdW and RPBE are single points on those structures. optB88-vdW is close kin to rev-vdW-DF2, so their agreement shows little. RPBE has no dispersion, so it binds large fragments too weakly, to the slab and to each other. A star marks what is adsorbed. Energies are electronic, with no zero-point energy unless they say so. PET-MAD ran with D3 dispersion. The slab is Mo64, with its lowest 32 atoms held, in a cell of 1.12 nm² by 27.5 Å, with a dipole correction. Its k-mesh is 2×2 shifted for structures and 3×3 for energies, which are extrapolated from a Gaussian smearing of 0.2 eV. Each energy had a search for lower electronic states. rev-vdW-DF2's also tested for a magnet, and the other methods have spin only where it found one. In a bond or a structure the slab's atoms are marked (s) and the layer's (l), and z is from the slab's highest atom under the layer alone. Atoms count as bonded within 1.22 times the sum of their covalent radii plus 0.1 Å, and hollows of different stacking aren't told apart. Wavenumbers are with the slab held still, so by the reduced mass the stretch of a bond to one of its atoms is too low, by up to about half where that atom is much the lighter. The layer is held still too, so the stretch of a heavy atom's bond to one of its light atoms can be several times too low. The layer's copies are spectators, and whatever the equation names is added to them. Every structure has that same count, which stay whole on the slab but are arranged anew, and its energy is taken against the layer alone, as its own search arranged it, which needn't be the lowest way. What is added can squeeze the spectators into the rest of a small cell, which can cost more than on a wide face at this coverage. Only a metal atom that is added, bare or in a complex, may bond to spectators, and not if one of its ligands is their like. Any other bond to one counts as another species, and so as another step. Whether such a layer would form, or last at a process's temperature, isn't tested here.", "the_layer_alone_in_rev-vdW-DF2": {"copies_by_their_bonds": {"C to 1 Mo": 6, "C to 2 Mo": 4, "C to 3 Mo": 4}}, "known_errors": ["Against 9 binding energies of H, O and small molecules on Ru, Rh and Ir, derived from measurements, the mean absolute error was 0.33 eV (29% of the mean size) in rev-vdW-DF2, 0.49 (43%) in r²SCAN+rVV10, 0.33 (29%) in optB88-vdW and 0.29 (25%) in RPBE. In rev-vdW-DF2, all of them were too strong. RPBE's error is mostly that of NH₃ and two alkanes, which it binds too weakly or not at all. In rev-vdW-DF2, 7 differences between them of over 0.2 eV (0.61 on average) were 25% off, and 100% had the right sign. So rev-vdW-DF2 missed our pass mark (0.2 eV and 25%, with differences under 50% off and 85% right in sign). Trends between faces are barely tested. No measured case had a halogen, a precursor or a large ligand, or was on Mo or a compound.", "That check is of clean faces. Among spectators only two values were checked, water's binding among O on Ru and CO's barrier to burning among O on Rh (with 0.44 of a layer, against the measured 0.5), and the mean absolute error was 0.18 eV (20% of the mean size) in rev-vdW-DF2, 0.33 (37%) in r²SCAN+rVV10, 0.18 (21%) in optB88-vdW and 0.27 (30%) in RPBE. These are too few for a pass.", "A lower arrangement may exist. A fragment that is no step's reactant has seldom had such a start.", "Of 161 random states and tops on covered faces, a search twice as long from another seed found one lower by over 0.1 eV for 29 (18%), by 1.12 eV at most, and only a higher one for 25. It found one for 1 of the 2 that had none.", "In 14 random cases with no spin in the narrower cells, VASP's r²SCAN+rVV10 gave the saddles' heights over their two ends within 0.008 eV of this program's on average (1.0% of their mean size), and 0.04 eV at worst."], "search": "The learned potential PET-MAD relaxed 56 starts, and then 32 changes to the lowest. Another learned potential relaxed the lowest again. DFT relaxed 5 of the proposed structures.", "reaction": "NH3(g) → NH3*", "its_energy_eV": {"covered": {"rev-vdW-DF2": -1.0, "r²SCAN+rVV10": -1.4, "optB88-vdW": -0.84, "RPBE": 0.25, "range": "1.65 eV, 189% of their mean size (0.56 eV without RPBE)", "signs": "differ, but only by RPBE's"}, "clean": {"rev-vdW-DF2": -1.12, "r²SCAN+rVV10": -1.21, "optB88-vdW": -1.12, "RPBE": -0.67}}, "rise_from_the_clean_face_eV": {"rev-vdW-DF2": 0.12, "r²SCAN+rVV10": -0.19, "optB88-vdW": 0.27, "RPBE": 0.91, "range": "1.10 eV, 295% of their mean size (0.46 eV without RPBE)", "signs": "differ"}, "in_rev-vdW-DF2": {"bonded": "N to 1 Mo", "bonded_on_the_clean_face": "N to 1 Mo", "bonds_to_the_slab_Å": {"N1–Mo(s)": [2.29]}, "own_bonds_Å": {"N1–H2": 1.03, "N1–H3": 1.03, "N1–H4": 1.02}, "bader_charge_e": 0.16, "bader_charges_e": {"N1": -1.09, "H2": 0.42, "H3": 0.41, "H4": 0.42}, "work_function_eV": {"the_layer_alone": 6.69, "with_it": 6.63}, "wavenumbers_cm-1": "176 277 311 331 654 700 1306 1585 1604 3274 3373 3413", "to_the_nearest_spectators_Å": ["H2–O(l) 2.06", "H4–O(l) 2.09", "H4–C(l) 2.51"], "structure_Å": "N1 0.00 0.00 2.31; H2 0.80 -0.51 2.72; H3 -0.84 -0.41 2.75; H4 0.07 0.96 2.67; Mo(s) 0.01 -0.23 0.04; O(l) 2.43 -1.77 2.66; O(l) 0.85 2.88 2.84; C(l) -1.69 2.49 1.74"}, "run_times": ["a search for a fragment's layers with the learned potential PET-MAD (104 atoms): 2,762 s on 16 vCPUs (AMD EPYC).", "anneals by molecular dynamics, and relaxations with a learned potential, and not DFT (92 atoms): 118 s on one shared H100.", "relaxations with a learned potential, and not DFT, 2 runs (92 to 96 atoms): 1 to 2 s each on one shared H100.", "rev-vdW-DF2 relaxation of a slab in our DFT code, 9 runs (92 to 96 atoms): 68 to 440 s each on 16 vCPUs (AMD EPYC, Intel Xeon).", "rev-vdW-DF2 single point on a slab in our DFT code, with a search for lower electronic states, 4 runs (92 to 96 atoms): 29 to 798 s each on 16 vCPUs (AMD EPYC, Intel Xeon).", "a search for a fragment's poses with the learned potential PET-MAD (68 atoms): 48 s on 16 vCPUs (AMD EPYC).", "a search for a fragment's poses among spectators with the learned potential PET-MAD (96 atoms): 385 s on 16 vCPUs (AMD EPYC).", "r²SCAN+rVV10 single point on a slab in our DFT code, with a search for lower electronic states, 2 runs (92 to 96 atoms): 184 to 205 s each on 16 vCPUs (AMD EPYC).", "optB88-vdW single point on a slab in our DFT code, with a search for lower electronic states, 2 runs (92 to 96 atoms): 70 to 78 s each on 16 vCPUs (AMD EPYC, Intel Xeon).", "RPBE single point on a slab in our DFT code, with a search for lower electronic states, 2 runs (92 to 96 atoms): 119 to 222 s each on 16 vCPUs (Intel Xeon).", "rev-vdW-DF2 force constants of an adsorbate by finite differences in our DFT code (96 atoms): 526 s on 16 vCPUs (AMD EPYC)."]}